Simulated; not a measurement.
{"formula": "Y2Ta3Si4", "space_group": "P2_1/c", "property": "relaxed structure and formation energy", "method": {"name": "r²SCAN", "program": "dft", "known_error": "On alloys and other crystals with few anions or none in our tests, it missed measured formation enthalpies by 0.05 eV per atom and volumes by 1.5% on average. Its competing phases and elements may have used any of our builds. Put on one zero, their energies agreed within 0.13 meV per atom in nine of ten, but about one magnetic run in fifty ended in another state."}, "notes": ["A learned potential took the relaxation's first steps, and DFT finished it. No distortion of lower symmetry was looked for, except any that an order of spins or orbitals brings, so the crystal may be unstable against one.", "The values with spin–orbit coupling rest on a further run, with no atom moved. All the others leave it out.", "The hull is built from a list of measured and predicted phases of these elements, in the same method. Most of those were relaxed by a learned potential and then loosely by DFT, which in a few left the potential's cell as it was.", "In our tests the cohesive energies of 22 transition metals missed by 0.4 eV per atom on average, and a compound carries its elements' errors in proportion.", "The states at the Fermi level are averaged over about 0.1 eV.", "A label such as Ta1 counts that element's sites, in the structure's order.", "The formation energy is relative to hcp Y (ferromagnetic in r²SCAN, unlike the real metal; the moments lower that metal by about 40 meV per Y atom), bcc Ta and diamond Si.", "Our list of phases has no other structure of this formula, so none was compared."], "values": {"formation_energy_eV_per_atom": -0.805, "energy_above_hull_meV_per_atom": 0, "cohesive_energy_eV_per_atom": 6.45, "band_gap_eV": 0.0, "states_at_fermi_level_per_eV_per_atom": 0.42, "unenhanced_sommerfeld_coefficient_mJ_per_K2_per_mol_of_atoms": 0.98, "density_g_per_cm3": 8.65, "volume_Å3_per_atom": 17.76, "magnetic_order": "none", "formation_energy_with_spin_orbit_eV_per_atom": -0.807, "band_gap_with_spin_orbit_eV": 0.0, "states_at_fermi_level_with_spin_orbit_per_eV_per_atom": 0.4, "dimensions_of_bonding": 3, "is_polar": false, "nearest_neighbours_Å": {"Si–Si": 2.47, "Ta–Si": 2.57, "Y–Si": 2.82}, "neighbours": {"Y": "7 Si at 2.82 to 3.11 Å, 8 Ta at 3.30 to 3.75 Å and 3 Y (1 at 3.44 and 2 at 3.61 Å)", "Ta1": "6 Si (2 at 2.71 and 4 at 2.77 Å), 4 Ta at 3.03 Å and 4 Y (2 at 3.30 and 2 at 3.32 Å)", "Ta2": "6 Si at 2.57 to 2.71 Å, 2 Ta at 3.03 Å and 6 Y at 3.34 to 3.75 Å [2 more Ta at 3.59 Å]", "Si1": "1 Si at 2.47 Å, 5 Ta at 2.57 to 2.77 Å and 3 Y (1 at 2.86, 1 at 2.88 and 1 at 2.97 Å)", "Si2": "1 Si at 2.51 Å, 4 Ta at 2.62 to 2.77 Å and 4 Y at 2.82 to 3.11 Å"}, "lowest_mixture_of_other_formulas": [{"formula": "Ta5Si3", "space_group": "I4/mcm", "share_of_atoms": 0.508, "formation_energy_eV_per_atom": -0.669, "structure_is_from": "the Materials Project"}, {"formula": "YSi", "space_group": "Cmcm", "share_of_atoms": 0.444, "formation_energy_eV_per_atom": -0.9, "structure_is_from": "the Materials Project"}, {"formula": "TaSi2", "space_group": "P6_422", "share_of_atoms": 0.048, "formation_energy_eV_per_atom": -0.46, "structure_is_from": "the Materials Project"}], "energy_above_that_mixture_meV_per_atom": -43}, "structure": {"cell": {"a": 7.006, "b": 7.021, "c": 6.865, "beta": 108.8}, "sites": [["Y", "4e", 0.3126, 0.1694, 0.4351], ["Ta", "2a", 0, 0, 0], ["Ta", "4e", 0.2432, 0.6762, 0.2523], ["Si", "4e", 0.0064, 0.1253, 0.6281], ["Si", "4e", 0.4159, 0.5367, 0.6317]], "relaxed_in": "r²SCAN", "before_relaxation": {"source": "a calculated one from the Alexandria database", "space_group": "P2_1/c", "cell": {"a": 7.031, "b": 7.04, "c": 6.886, "beta": 108.84}, "sites": [["Y", "4e", 0.3127, 0.1695, 0.4358], ["Ta", "2a", 0, 0, 0], ["Ta", "4e", 0.244, 0.6761, 0.2524], ["Si", "4e", 0.007, 0.1258, 0.6287], ["Si", "4e", 0.4163, 0.5363, 0.6329]]}}, "notes_on_the_results": {"notes": ["The relaxed crystal is itself among the listed phases, one from Alexandria.", "No lower state came from starting with parallel or opposed spins."]}, "run_times": {"relaxation_and_ground_state": ["The learned potential PET-MAD, first guess at the structure, which DFT may not use (18 atoms): 14 s on 4 vCPUs (AMD EPYC).", "r²SCAN single point (18 atoms, 36 k-points, spin-polarised): 25 s on 4 vCPUs (AMD EPYC).", "r²SCAN single point, 12 runs: from 4 s (18 atoms, 5×5×5 k-mesh, light settings) to 29 s (36 atoms, 60 k-points, spin-polarised, light settings) on 16 vCPUs (AMD EPYC), summing to 3.2 min.", "r²SCAN relaxation (18 atoms, 128 k-points, 5 steps): 17 s on 16 vCPUs (AMD EPYC).", "r²SCAN single point with band energies (18 atoms, 144 k-points, bands at 222 k-points): 27 s on 16 vCPUs (AMD EPYC).", "r²SCAN single point with density of states (18 atoms, 60 k-points, 480-point k-mesh for the density of states): 10 s on 16 vCPUs (AMD EPYC).", "r²SCAN+SOC single point with density of states (18 atoms, 60 k-points, 480-point k-mesh for the density of states): 61 s on 16 vCPUs (AMD EPYC).", "Together these used 84 vCPU-minutes."]}}